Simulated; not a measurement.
{"formula": "InSb", "space_group": "F-43m", "property": "a dopant's or impurity's charge states, levels and formation energy", "of": {"defect": "Mo on In's site"}, "series": ["Guests on In's site in InSb (F-43m)", "Mo on In's site in different crystals"], "results": {"r²SCAN+rVV10": {"method": {"name": "r²SCAN+rVV10 supercell at one k-point, searched from several starting structures in PBEsol, corrected for its size, and set against HSE06's band edges, with the energies of the states that are stable or nearly so from a larger supercell of 128 atoms at four k-points", "program": "VASP 6.6.1 for the supercells and the alignment of the band edges, and our DFT code for the host's permittivities, gap in HSE06 and competing phases, with our own scripts for the search, the relaxations and the size correction", "known_error": "As it's run here, against 33 measured levels of 4d and 5d metals on a site (21 in Si or Ge), this method was 0.18 eV off on average, or 14% of the gap (35% at worst), and mostly too high, where guessing mid-gap is 26% off. Any that it didn't find in the gap (5) count as at its edge. That passed our mark. For impurities of all sorts it missed our pass mark in Ge, since it lacked over a fifth of the levels and it often mistook the change from one guest to another: 29 levels were 24% of the gap off on average, and mostly too high. The tests of the method as it's run here weren't blind: the calculation, and our rules for which values count, were refined after results on those cases had been seen, though nothing was fitted to them. Formation energies were checked only for 8 interstitial 3d metals in Si, and were 0.43 eV (16%) from measured ones on average, and mostly too low.", "formation_energies": "They are VASP's, all lowered by 0.01 eV, which is our DFT code's difference from it on single points at a charge of +1, each with its own elements. That is because VASP's PAW files here are lighter."}, "values": {"host_band_gap_in_HSE06_eV": 0.36, "stable_charges": [1, 0], "further_charges_may_be_stable": true, "transition_levels": [{"charges": "+1/0", "above_valence_band_eV": null, "below_conduction_band_eV": null}], "formation_energy_with_fermi_level_at_valence_band_top_eV": {"+1": 2.06, "0": null}, "formation_energy_with_fermi_level_in_mid_gap_eV": 2.24, "growth_for_these_energies": {"favours_the_defect": "most", "chemical_potentials_from_elements_at_0_K_eV": {"Mo": 0.0, "In": -0.38}, "in_equilibrium_with": ["elemental Mo", "solid Mo₃Sb₇ from the Materials Project"]}, "unpaired_electrons": {"+1": 2}}, "bader_charges": {"method": "Bader's partition of r²SCAN+rVV10's density in our DFT code, on VASP's structures and spins, in units of e. They are usually much smaller than formal charges.", "by_the_cell's_charge": {"+1": {"guest": 0.62, "atom_that_it_replaces": 0.53, "nearest_neighbours": [{"element": "Sb", "count": 4, "mean_charge": -0.51, "in_the_perfect_crystal": -0.53}]}}}, "second_code": {"method": "Our DFT code repeated the stable states in r²SCAN+rVV10 as single points on VASP's structures and spins, with its own PAW files and its own energies of the elements. It then searched each for a lower electronic state, with the spin free and the atoms held. The structures, the band edges, any change in a larger supercell and any hydrogen-like estimate are taken from the first calculation, so those aren't checked.", "formation_energy_from_the_elements_in_mid_gap": {"VASP_eV": 2.62, "dft_eV": 2.62, "difference_as_percent": -0.2}, "search_by_charge": {"+1": "It found no state more than 0.05 eV lower."}}}, "HSE06": {"method": {"name": "HSE06 supercell at one k-point, with the atoms relaxed from where r²SCAN+rVV10 left them after a search in PBEsol, and corrected for its size, with r²SCAN+rVV10's changes of energy in a larger supercell of 128 atoms at four k-points", "program": "Our DFT code, after the semilocal runs in VASP 6.6.1, with our own scripts for the search, the relaxations and the size correction", "known_error": "As it's run here, against 33 measured levels of 4d and 5d metals on a site (21 in Si or Ge), this method was 0.12 eV off on average, or 10% of the gap (32% at worst), and mostly too high, where guessing mid-gap is 26% off. Any that it didn't find in the gap (6) count as at its edge. That passed our mark. For impurities of all sorts it missed our pass mark in Ge, since it lacked over a fifth of the levels and it often mistook the change from one guest to another: 30 levels were 24% of the gap off on average, and mostly too high. The tests of the method as it's run here weren't blind: the calculation, and our rules for which values count, were refined after results on those cases had been seen, though nothing was fitted to them."}, "values": {"host_band_gap_eV": 0.36, "stable_charges": [1, 0], "transition_levels": [{"charges": "+1/0", "above_valence_band_eV": 0.32, "below_conduction_band_eV": 0.04}]}}, "DD-RSH-CAM": {"method": {"name": "DD-RSH-CAM supercell at one k-point, with the atoms relaxed from where r²SCAN+rVV10 left them after a search in PBEsol, and corrected for its size, with r²SCAN+rVV10's changes of energy in a larger supercell of 128 atoms at four k-points", "program": "Our DFT code, after the semilocal runs in VASP 6.6.1, with our own scripts for the search, the relaxations and the size correction", "known_error": "As it's run here, against 31 measured levels of 4d and 5d metals on a site (21 in Si or Ge), this method was 0.17 eV off on average, or 13% of the gap (32% at worst), and mostly too high, where guessing mid-gap is 25% off. Any that it didn't find in the gap (6) count as at its edge. That passed our mark. It gave no value for 2 more. For impurities of all sorts it missed our pass mark in Ge, since it lacked over a fifth of the levels and it often mistook the change from one guest to another: 30 levels were 23% of the gap off on average, and mostly too high. The tests of the method as it's run here weren't blind: the calculation, and our rules for which values count, were refined after results on those cases had been seen, though nothing was fitted to them."}, "values": {"host_band_gap_eV": 0.44, "stable_charges": [1, 0], "transition_levels": [{"charges": "+1/0", "above_valence_band_eV": 0.29, "below_conduction_band_eV": 0.15}]}}}, "agreement": "The functionals r²SCAN+rVV10, HSE06 and DD-RSH-CAM agree that this defect can turn positive (a donor level), and that it is stable at a charge of +1 and 0. A level counts here however deep it is, and needn't dope the crystal. Further charges may be stable in r²SCAN+rVV10. The one level that can be compared is (+1/0): HSE06 and DD-RSH-CAM put it 89% and 66% of the way up their gaps, and differ by 23% of the gap. Levels that aren't settled in r²SCAN+rVV10 are left out of this comparison, and may differ more. These results aren't independent: the hybrids start from r²SCAN+rVV10's structures and spins, or from each other's, and try no other charge, and r²SCAN+rVV10 takes HSE06's band edges.", "formation_energy_from_the_elements_in_mid_gap": {"about": "The guest comes from its element at 0 K, and any atom that it replaces returns to its own, so no compound limits their chemical potentials. The Fermi level is in the middle of HSE06's gap, and each method has its own lowest charge there. The elements have r²SCAN's structures and magnetic orders in each method, but for weak moments and moves worth under 0.05 eV, and any change that r²SCAN found in a larger supercell is added in each. Unless it's noted otherwise, the r²SCAN and rev-vdW-DF2 values are VASP's, shifted by our DFT code's difference from it on single points in r²SCAN. The HSE06 value comes from the same code and supercells as its levels, with no dispersion forces. The rev-vdW-DF2 value comes from single points in VASP on r²SCAN's structures and spins, at each charge within 0.5 eV of the lowest in r²SCAN. HSE06's and rev-vdW-DF2's formation energies haven't been checked against measurements. HSE06's value rests on elemental Mo, and a hybrid is poorly suited to a metal with partly filled d bands.", "r²SCAN+rVV10": {"program": "VASP, shifted towards our DFT code", "charge": 1, "energy_eV": 2.62}, "HSE06": {"program": "our DFT code", "charge": 1, "energy_eV": 2.7, "by_charge_with_fermi_level_at_valence_band_top_eV": {"+1": 2.52, "0": 2.85}}, "rev-vdW-DF2": {"program": "VASP, shifted towards our DFT code", "charge": 1, "energy_eV": 2.63}, "agreement": {"on_the_sign": "they agree", "spread_eV": 0.08, "spread_as_percent_of_the_mean_size": 3}}, "explaining_quantities": {"about": "These are for the first supercell, and the charges that came out stable, except those whose energy is only an estimate. Each functional relaxes from the last one's structure, and stops once it's predicted to gain under 8 meV more (16 in r²SCAN, after its first step), so distances may be a few hundredths of an Å off its own minimum, or still the last one's. One k-point can split bonds that should be equal, by as much as 6% for a soft centre in a narrow gap, and so a splitting of that size doesn't show a real distortion. A guest's move off its site may be false too. Orbitals are Kohn–Sham ones at the supercell's one k-point, which misses the band edges, and count from that functional's own valence-band top with no correction for the cell's charge, so they aren't transition levels. The nearest atoms needn't all be bonded.", "host_band_edges_on_r²SCAN+rVV10's_structure_with_the_mean_potentials_aligned": {"r²SCAN+rVV10": {"valence_band_top_eV": 0.0, "conduction_band_bottom_eV": 0.11}, "HSE06": {"valence_band_top_eV": -0.2, "conduction_band_bottom_eV": 0.16}}, "host_static_permittivity_in_HSE06_principal_values": [16.0, 16.0, 16.0], "r²SCAN+rVV10": {"moments_and_shares": "within VASP's atomic spheres", "nearest_atoms_of_the_replaced_atom_Å": {"Sb": [2.82, 2.82, 2.82, 2.82]}, "by_charge": {"+1": {"nearest_atoms_Å": {"Sb": [2.69, 2.69, 2.7, 2.7]}, "guest_off_its_site_Å": 0.11, "largest_move_of_a_host_atom_Å": 0.21, "the_cell's_moment_μB": 2, "moment_on_the_guest_μB": 1.88, "highest_filled_orbital": {"eV": -0.24, "percent_on_the_guest": 6}, "lowest_empty_orbital": {"eV": 0.36, "percent_on_the_guest": 50}}}}, "HSE06": {"moments_and_shares": "Hirshfeld's and Voronoi's, in our DFT code", "nearest_atoms_of_the_replaced_atom_Å": {"Sb": [2.82, 2.82, 2.82, 2.82]}, "by_charge": {"+1": {"no_atom_moved_in_this_functional": true, "nearest_atoms_Å": {"Sb": [2.69, 2.69, 2.7, 2.7]}, "guest_off_its_site_Å": 0.11, "largest_move_of_a_host_atom_Å": 0.21, "the_cell's_moment_μB": 2, "moment_on_the_guest_μB": 2.04, "highest_filled_orbital": {"eV": -0.29, "percent_on_the_guest": 3}, "lowest_empty_orbital": {"eV": 0.63, "percent_on_the_guest": 36}}, "0": {"nearest_atoms_Å": {"Sb": [2.71, 2.72, 2.72, 2.72]}, "guest_off_its_site_Å": 0.05, "largest_move_of_a_host_atom_Å": 0.14, "the_cell's_moment_μB": 3, "moment_on_the_guest_μB": 2.61, "highest_filled_orbital": {"eV": -0.08, "percent_on_the_guest": 31}, "lowest_empty_orbital": {"eV": 0.95, "percent_on_the_guest": 36}}}}, "DD-RSH-CAM": {"moments_and_shares": "Hirshfeld's and Voronoi's, in our DFT code", "nearest_atoms_of_the_replaced_atom_Å": {"Sb": [2.82, 2.82, 2.82, 2.82]}, "by_charge": {"+1": {"no_atom_moved_in_this_functional": true, "nearest_atoms_Å": {"Sb": [2.69, 2.69, 2.7, 2.7]}, "guest_off_its_site_Å": 0.11, "largest_move_of_a_host_atom_Å": 0.21, "the_cell's_moment_μB": 2, "moment_on_the_guest_μB": 2.21, "highest_filled_orbital": {"eV": -0.26, "percent_on_the_guest": 3}, "lowest_empty_orbital": {"eV": 0.61, "percent_on_the_guest": 35}}, "0": {"nearest_atoms_Å": {"Sb": [2.71, 2.72, 2.72, 2.72]}, "guest_off_its_site_Å": 0.05, "largest_move_of_a_host_atom_Å": 0.14, "the_cell's_moment_μB": 3, "moment_on_the_guest_μB": 2.75, "highest_filled_orbital": {"eV": -0.13, "percent_on_the_guest": 28}, "lowest_empty_orbital": {"eV": 0.94, "percent_on_the_guest": 35}}}}}, "structure": {"host": {"relaxed_in": "r²SCAN+rVV10", "relaxed_by": "our DFT code", "cell": {"a": 6.521}, "sites": [["In", "4a", 0, 0, 0], ["Sb", "4c", 0.25, 0.25, 0.25]], "starting_structure": "a measured one from the Crystallography Open Database"}, "defect_in_r²SCAN+rVV10": {"supercell_vectors_Å": [[9.781, 0.0, -9.781], [0.0, 9.781, -9.781], [9.781, 9.781, 0.0]], "the_16_nearest_atoms_from_the_guest_by_charge_Å": {"+1": [["Sb", 1.51, 1.65, 1.5], ["Sb", -1.5, 1.66, -1.5], ["Sb", -1.59, -1.47, 1.61], ["Sb", 1.62, -1.47, -1.59], ["In", 0.0, -3.15, -3.26], ["In", -3.26, -3.15, -0.02], ["In", 0.03, -3.14, 3.28], ["In", 3.29, -3.15, 0.04], ["In", -3.23, 0.14, -3.24], ["In", 3.25, 0.14, 3.25], ["In", -3.27, 0.16, 3.28], ["In", 3.29, 0.16, -3.27], ["In", 0.04, 3.37, -3.24], ["In", -0.02, 3.36, 3.25], ["In", -3.25, 3.37, 0.04], ["In", 3.26, 3.37, -0.03]]}}}, "notes": {"on all the methods": ["Charges from +3 to −3 were calculated, in a supercell of 54 atoms whose images lie 13.8 Å apart. There, at one mean-value k-point, away from Γ, VASP relaxed 35 defect structures with PBEsol, and then, with r²SCAN+rVV10, the best at each charge that the defect held. A relaxation stops, often at its first step in the second functional, once it is predicted to gain under 4 meV more in the first or 8 meV in the second (16 after its first step), and that gain is counted. One that runs out of steps may have up to 50 meV left. The size correction (after Kumagai and Oba) uses a static permittivity of 16.0, from our DFT code's perturbation theory with HSE06. That permittivity may not be converged. Of the structures in PBEsol, 8 began from random distortions, at charges of +1 and 0. Where PBEsol left other forms near the best there, the lowest few were relaxed in r²SCAN+rVV10 too. That stage found no clearly lower state that is counted. Afterwards the best structure was relaxed again in r²SCAN+rVV10 with another net moment: 4 μB at −1. Such starting structures were picked by the spins that a hybrid or a second code had found in a first pass, by close d orbitals, or by the next charge's new spin. That gave a lower state, in the first supercell by 0.14 eV at −1 (from 2 to 4 μB).", "Only the nearest neighbours are listed, so longer bonds may be left out.", "Every value leaves out spin–orbit coupling.", "The host was relaxed with its symmetry kept. On a coarser k-mesh that both codes took, VASP's gap with the supercell's PAW files differs from our DFT code's in HSE06 by +0.021 eV (+5.8%), and in DD-RSH-CAM by +0.098 eV (+22.5%). The conduction-band bottom is set by our DFT code's gap, so depths below it from VASP's cells would change by as much against VASP's own.", "DD-RSH-CAM's share of exact exchange comes from the electronic permittivity in HSE06, since r²SCAN nearly closes the gap, and wasn't made self-consistent. Fitted to the screening in the random-phase approximation on r²SCAN's bands, its inverse range is 1.12 Å⁻¹.", "Spin–orbit coupling closes the host's gap in r²SCAN, or nearly does, and may invert its bands, so that gap's change may understate how far the edges move.", "The search can still miss a lower structure. In 91 settled defects of a random sample, twelve further random starting structures at each charge that they held lowered the least energy at some Fermi level by over 0.1 eV in 11, in r²SCAN's first supercell. The median of those falls was 0.4 eV (17% of the gap), and the largest 1.9 eV. Counting unstable charges too, 27 of 424 states fell by over 0.1 eV. This record's values include no such further random structures.", "To scale any error here, 0.1 eV is 28% of this crystal's gap in HSE06. The tests and other runs of ours that the methods' notes cite mostly used earlier builds of the programs."], "on r²SCAN+rVV10": ["Aligned by the mean electrostatic potential, HSE06's valence-band top lies 0.20 eV below r²SCAN+rVV10's, and its conduction-band bottom 0.05 eV above r²SCAN+rVV10's, whose gap is 0.11 eV with the supercell's settings. Spin–orbit coupling is left out, and may narrow that gap by up to a few tenths of an eV. Unless it is said below, a deep level stays put while those edges move, so its depth changes by that edge's shift.", "With r²SCAN+rVV10, VASP also relaxed the states that are stable or nearly so in a larger supercell, of 128 atoms whose images lie 18.4 Å apart, and corrected them likewise. That changed their energies by 0.00 eV at +1 and +0.15 eV at 0. In that cell they and the perfect crystal were last relaxed with four k-points in place of one, which by itself changed their energies by up to 0.08 eV. The results include those changes, while the structures are the first cell's. Any other charge takes the change of the nearest one that was repeated. Counting from the valence-band top, the first cell alone gave (+1/0) at 0.33 eV.", "The level (+1/0) isn't given: a further electron may well be held like the one before it, but this method can't show how deeply. It isn't known whether the defect can turn negative.", "At a charge of +1, with two unpaired electrons and 82% of the atoms' spin on one Mo, it has 4 Sb at 2.70 Å, where In had 4 Sb at 2.82 Å.", "Where Mo has a partly filled d or f shell, its levels are less sure, since r²SCAN misplaces such a shell.", "These further numbers aren't settled. By r²SCAN+rVV10's own states, at +3, +1, 0, −1, −2 and −3, (+1/0) lies 0.12 eV inside the conduction band.", "These numbers aren't settled, and are only for information. With the Fermi level at the valence-band top, the formation energy came out at 2.42 eV or less at a charge of 0. A bound isn't a run's energy, but that of the next charge with a weakly bound carrier added.", "With the Fermi level at the valence-band top, the formation energy is 3.30 eV at a charge of +3, 3.40 eV at −1, 4.74 eV at −2 and 6.12 eV at −3. By these runs those charges are never stable, and in a larger cell the defect may not keep them.", "The chemical potentials rest on energies at 0 K in r²SCAN+rVV10, by our DFT code, of the elements, the host and any competing phases, each relaxed within its symmetry and searched for lower magnetic states in small cells. Those phases were picked from lists of known and predicted crystals by earlier calculations and learned potentials' estimates, so one may have been missed. Unmeasured cells that seem to be only the host with a little of the guest weren't counted."], "on HSE06": ["Our DFT code then relaxed the perfect cell and seven of the defect's structures in HSE06, on the same lattice but without dispersion forces. The perfect cell's atoms hardly moved. The valence-band top is the perfect cell's highest level, moved by HSE06's step from its k-point to the true top, and the gap of 0.4 eV is HSE06's by our DFT code. Spin–orbit coupling is left out, and may narrow that gap by up to a few tenths of an eV.", "At each structure's end our DFT code searched for a lower electronic state, with the net spin free. The atoms were held in that search, so it can miss a state that is lower only once they have moved. At a charge of +3 it found a state 0.29 eV lower, with a net moment of 2.0 μB, which isn't counted, since a carrier is in a band or a wide orbital there, which gains too much by exchange with itself in so small a cell. At a charge of −3 that search didn't finish.", "With r²SCAN+rVV10, VASP also relaxed the states that are stable or nearly so in a larger supercell, of 128 atoms whose images lie 18.4 Å apart, and corrected them likewise. That changed their energies by 0.00 eV at +1 and +0.15 eV at 0. In that cell they and the perfect crystal were last relaxed with four k-points in place of one, which by itself changed their energies by up to 0.08 eV. HSE06 wasn't run in that cell, and its energies at those charges are given the same changes. Any other charge takes the change of the nearest one that was repeated.", "As the Fermi level rises through the gap, the defect's charge goes from +1 to 0. (+1/0) lies 0.32 eV above the valence-band top and 0.04 eV below the conduction-band bottom. No negative state was found to be stable in the gap (though the crossing (0/−1) lies only 0.37 eV inside the conduction band).", "Counting from the valence-band top, the study from r²SCAN+rVV10's energies, in the same gap, has (+1/0) not settled.", "At a charge of +1, with two unpaired electrons and 86% of the atoms' spin on one Mo, it has 4 Sb at 2.70 Å, where In had 4 Sb at 2.82 Å. At a charge of 0, with three unpaired electrons and 85% of the atoms' spin on one Mo, it has 4 Sb at 2.72 Å, where In had 4 Sb at 2.82 Å.", "The defect's own relaxation in HSE06 gained 0.04 eV at +3, 0.00 eV at +1, 0.01 eV at 0, 0.02 eV at −1, 0.01 eV at −2 and 0.00 eV at −3.", "Where Mo has a partly filled d or f shell, its levels are less sure, since its starting structures and spins come from semilocal functionals, and a hybrid too can misplace such a shell."], "on DD-RSH-CAM": ["Our DFT code then relaxed the perfect cell and seven of the defect's structures in DD-RSH-CAM, on the same lattice but without dispersion forces. The perfect cell's atoms hardly moved. The valence-band top is the perfect cell's highest level, moved by DD-RSH-CAM's step from its k-point to the true top, and the gap of 0.4 eV is DD-RSH-CAM's by our DFT code. Spin–orbit coupling is left out, and may narrow that gap by up to a few tenths of an eV. DD-RSH-CAM's share of exact exchange falls from 100% at short range to 7% at long range, which is the inverse of the crystal's electronic permittivity, and is half way between at 0.4 Å.", "At each structure's end our DFT code searched for a lower electronic state, with the net spin free. The atoms were held in that search, so it can miss a state that is lower only once they have moved. At a charge of +3 it found a state 0.55 eV lower, with a net moment of 2.0 μB, which isn't counted, since a carrier is in a band or a wide orbital there, which gains too much by exchange with itself in so small a cell. At a charge of −2 the state that counts is that search's, with three unpaired electrons, and lies 0.20 eV below the state with one unpaired electron from which the search began, which is part of its gain on relaxing.", "With r²SCAN+rVV10, VASP also relaxed the states that are stable or nearly so in a larger supercell, of 128 atoms whose images lie 18.4 Å apart, and corrected them likewise. That changed their energies by 0.00 eV at +1 and +0.15 eV at 0. In that cell they and the perfect crystal were last relaxed with four k-points in place of one, which by itself changed their energies by up to 0.08 eV. DD-RSH-CAM wasn't run in that cell, and its energies at those charges are given the same changes. Any other charge takes the change of the nearest one that was repeated.", "As the Fermi level rises through the gap, the defect's charge goes from +1 to 0. (+1/0) lies 0.29 eV above the valence-band top and 0.15 eV below the conduction-band bottom. No negative state was found to be stable in the gap (though the crossing (0/−1) lies only 0.27 eV inside the conduction band).", "Counting from the valence-band top, the study from r²SCAN+rVV10's energies, in HSE06's gap of 0.4 eV, has (+1/0) not settled.", "At a charge of +1, with two unpaired electrons and 85% of the atoms' spin on one Mo, it has 4 Sb at 2.70 Å, where In had 4 Sb at 2.82 Å. At a charge of 0, with three unpaired electrons and 87% of the atoms' spin on one Mo, it has 4 Sb at 2.72 Å, where In had 4 Sb at 2.82 Å.", "The defect's own relaxation in DD-RSH-CAM gained 0.02 eV at +3, 0.00 eV at +1, 0.01 eV at 0, 0.03 eV at −1, 0.21 eV at −2 and 0.00 eV at −3.", "Where Mo has a partly filled d or f shell, its levels are less sure, since its starting structures and spins come from semilocal functionals, and a hybrid too can misplace such a shell."]}, "run_times": ["HSE06 single point, with a search for lower states, in our DFT code (54 atoms): 195 s on 8 vCPUs (AMD EPYC).", "HSE06 relaxation, with a search for lower states, in our DFT code, 8 runs (54 atoms): 96 to 3,473 s each on 8 vCPUs (AMD EPYC, Intel Xeon).", "HSE06 band edges of the host in our DFT code (2 atoms): 6 s on 16 vCPUs (AMD EPYC).", "DD-RSH-CAM single point, with a search for lower states, in our DFT code (54 atoms): 255 s on 8 vCPUs (AMD EPYC).", "DD-RSH-CAM relaxation, with a search for lower states, in our DFT code, 8 runs (54 atoms): 141 to 2,787 s each on 8 vCPUs (AMD EPYC, Intel Xeon).", "DD-RSH-CAM band edges of the host in our DFT code (2 atoms): 6 s on 16 vCPUs (AMD EPYC).", "HSE06 single point of a reference in our DFT code, 2 runs (1 atoms): 11 to 15 s each on 8 vCPUs (AMD EPYC).", "r²SCAN+rVV10 single point, with a search for lower states, in our DFT code, 2 runs (54 atoms): 69 to 140 s each on 8 vCPUs (AMD EPYC, Intel Xeon).", "r²SCAN+rVV10 single point of a reference in our DFT code, 2 runs (1 atoms): 3 to 4 s each on 8 vCPUs (AMD EPYC)."]}